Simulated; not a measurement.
{"series": "Ions by the loss of SiH3 from Mg(SiH3)X, in the gas", "what_changes": "the ligand X", "about": "These values are gathered from the members' own records, and the series may have further members that aren't given here. A pair of members is compared in the methods that have both. The methods disagree on it if two put it in opposite orders, each by more than any stated margin, and it's otherwise too close to tell if one is within that margin. Signs are counted likewise. A percentage is null where the mean size is within the margin. Agreement between methods doesn't show that they're right.", "quantities": [{"quantity": "the threshold at 0 K of dissociative attachment, with the electron on what is lost, in eV", "methods_and_checks": ["A threshold is the least energy that an electron has to bring for the parts at rest, with no barrier or resonance calculated, and a negative one means that the step gives out energy. Single points in PySCF, in a triple-zeta basis with diffuse functions (quadruple zeta for CCSD(T)), on ωB97X-D3(BJ) structures, with a shared spin–orbit shift and, unless the value is vertical, zero-point energy. A member may never have been made. Each ion has the lowest form that any start reached. Other isomers weren't searched for, and may lie lower. Thresholds of attachment aren't checked against measurements."], "members": [{"member": "e⁻ + MgCp(SiH3) → MgCp + SiH3⁻ (X = Cp)", "ωB97M-V": 1.29, "PBE0-D3(BJ)": 1.23, "r²SCAN-D4": 1.15, "B2GP-PLYP-D3(BJ)": 1.34, "CCSD(T)": 1.27}, {"member": "e⁻ + Mg(SiH3)2 → Mg(SiH3) + SiH3⁻ (X = SiH3, silyl)", "ωB97M-V": 1.11, "PBE0-D3(BJ)": 1.09, "r²SCAN-D4": 1.04, "B2GP-PLYP-D3(BJ)": 1.19, "CCSD(T)": 1.17}, {"member": "e⁻ + Mg(SiH3)Cl → MgCl + SiH3⁻ (X = Cl)", "ωB97M-V": 1.17, "PBE0-D3(BJ)": 1.13, "r²SCAN-D4": 1.05, "B2GP-PLYP-D3(BJ)": 1.22, "CCSD(T)": 1.18}], "agreement": {"margin": 0.05, "all methods": {"on_each_member's_sign": {"agree": 3, "disagree": 0}, "on_each_pair's_order": {"agree": 2, "disagree": 0, "too_close_to_tell": 1}}, "PBE0-D3(BJ) against ωB97M-V": {"on_each_member's_sign": {"agree": 3, "disagree": 0}, "on_each_pair's_order": {"agree": 2, "disagree": 0, "too_close_to_tell": 1}, "mean_difference": -0.04, "mean_absolute_difference_as_percent_of_the_mean_size": 3.4, "mean_absolute_difference_in_changes_between_members_as_percent_of_their_mean_size": 22.2}, "r²SCAN-D4 against ωB97M-V": {"on_each_member's_sign": {"agree": 3, "disagree": 0}, "on_each_pair's_order": {"agree": 2, "disagree": 0, "too_close_to_tell": 1}, "mean_difference": -0.11, "mean_absolute_difference_as_percent_of_the_mean_size": 9.2, "mean_absolute_difference_in_changes_between_members_as_percent_of_their_mean_size": 38.9}, "B2GP-PLYP-D3(BJ) against ωB97M-V": {"on_each_member's_sign": {"agree": 3, "disagree": 0}, "on_each_pair's_order": {"agree": 2, "disagree": 0, "too_close_to_tell": 1}, "mean_difference": 0.06, "mean_absolute_difference_as_percent_of_the_mean_size": 5.0, "mean_absolute_difference_in_changes_between_members_as_percent_of_their_mean_size": 16.7}, "CCSD(T) against ωB97M-V": {"on_each_member's_sign": {"agree": 3, "disagree": 0}, "on_each_pair's_order": {"agree": 2, "disagree": 0, "too_close_to_tell": 1}, "mean_difference": 0.0167, "mean_absolute_difference_as_percent_of_the_mean_size": 2.5, "mean_absolute_difference_in_changes_between_members_as_percent_of_their_mean_size": 44.4}}}, {"quantity": "the threshold at 0 K of dissociative ionisation, in eV", "methods_and_checks": ["A threshold is the least energy that an electron has to bring for the parts at rest, with no barrier or resonance calculated, and a negative one means that the step gives out energy. Single points in PySCF, in a triple-zeta basis with diffuse functions (quadruple zeta for CCSD(T)), on ωB97X-D3(BJ) structures, with a shared spin–orbit shift and, unless the value is vertical, zero-point energy. A member may never have been made. Each ion has the lowest form that any start reached. Other isomers weren't searched for, and may lie lower. The check that follows covers only the members that are marked as within it. On 16 measured thresholds of dissociative ionisation (of halomethanes, three hydrides and three carbonyls), ωB97M-V is off by a mean of 0.25 eV (2.1%), which passes the limit of 3% that was set beforehand, as do its trends."], "members": [{"member": "e⁻ + MgCp(SiH3) → MgCp⁺ + SiH3 + 2 e⁻ (X = Cp)", "ωB97M-V": 9.17, "PBE0-D3(BJ)": 9.17, "r²SCAN-D4": 9.05, "B2GP-PLYP-D3(BJ)": 9.16, "CCSD(T)": 9.22}, {"member": "e⁻ + Mg(SiH3)2 → Mg(SiH3)⁺ + SiH3 + 2 e⁻ (X = SiH3, silyl)", "ωB97M-V": 8.93, "PBE0-D3(BJ)": 8.96, "r²SCAN-D4": 8.92, "B2GP-PLYP-D3(BJ)": 8.86, "CCSD(T)": 8.99}, {"member": "e⁻ + Mg(SiH3)Cl → MgCl⁺ + SiH3 + 2 e⁻ (X = Cl)", "ωB97M-V": 10.25, "PBE0-D3(BJ)": 10.27, "r²SCAN-D4": 10.11, "B2GP-PLYP-D3(BJ)": 10.22, "CCSD(T)": 10.25}], "agreement": {"margin": 0.05, "all methods": {"on_each_member's_sign": {"agree": 3, "disagree": 0}, "on_each_pair's_order": {"agree": 3, "disagree": 0}}, "PBE0-D3(BJ) against ωB97M-V": {"on_each_member's_sign": {"agree": 3, "disagree": 0}, "on_each_pair's_order": {"agree": 3, "disagree": 0}, "mean_difference": 0.0167, "mean_absolute_difference_as_percent_of_the_mean_size": 0.2, "mean_absolute_difference_in_changes_between_members_as_percent_of_their_mean_size": 2.3}, "r²SCAN-D4 against ωB97M-V": {"on_each_member's_sign": {"agree": 3, "disagree": 0}, "on_each_pair's_order": {"agree": 3, "disagree": 0}, "mean_difference": -0.09, "mean_absolute_difference_as_percent_of_the_mean_size": 1.0, "mean_absolute_difference_in_changes_between_members_as_percent_of_their_mean_size": 9.8}, "B2GP-PLYP-D3(BJ) against ωB97M-V": {"on_each_member's_sign": {"agree": 3, "disagree": 0}, "on_each_pair's_order": {"agree": 3, "disagree": 0}, "mean_difference": -0.0367, "mean_absolute_difference_as_percent_of_the_mean_size": 0.4, "mean_absolute_difference_in_changes_between_members_as_percent_of_their_mean_size": 4.5}, "CCSD(T) against ωB97M-V": {"on_each_member's_sign": {"agree": 3, "disagree": 0}, "on_each_pair's_order": {"agree": 3, "disagree": 0}, "mean_difference": 0.0367, "mean_absolute_difference_as_percent_of_the_mean_size": 0.4, "mean_absolute_difference_in_changes_between_members_as_percent_of_their_mean_size": 4.5}}}, {"quantity": "the threshold at 0 K of dissociative attachment, with the electron on what remains, in eV", "methods_and_checks": ["A threshold is the least energy that an electron has to bring for the parts at rest, with no barrier or resonance calculated, and a negative one means that the step gives out energy. Single points in PySCF, in a triple-zeta basis with diffuse functions (quadruple zeta for CCSD(T)), on ωB97X-D3(BJ) structures, with a shared spin–orbit shift and, unless the value is vertical, zero-point energy. A member may never have been made. Each ion has the lowest form that any start reached. Other isomers weren't searched for, and may lie lower. Thresholds of attachment aren't checked against measurements."], "members": [{"member": "e⁻ + MgCp(SiH3) → MgCp⁻ + SiH3 (X = Cp)", "ωB97M-V": 1.69, "PBE0-D3(BJ)": 1.64, "r²SCAN-D4": 1.69, "B2GP-PLYP-D3(BJ)": 1.65, "CCSD(T)": 1.7}, {"member": "e⁻ + Mg(SiH3)2 → Mg(SiH3)⁻ + SiH3 (X = SiH3, silyl)", "ωB97M-V": 1.27, "PBE0-D3(BJ)": 1.21, "r²SCAN-D4": 1.19, "B2GP-PLYP-D3(BJ)": 1.29, "CCSD(T)": 1.23}, {"member": "e⁻ + Mg(SiH3)Cl → MgCl⁻ + SiH3 (X = Cl)", "ωB97M-V": 1.0, "PBE0-D3(BJ)": 0.93, "r²SCAN-D4": 0.94, "B2GP-PLYP-D3(BJ)": 0.99, "CCSD(T)": 0.97}], "agreement": {"margin": 0.05, "all methods": {"on_each_member's_sign": {"agree": 3, "disagree": 0}, "on_each_pair's_order": {"agree": 3, "disagree": 0}}, "PBE0-D3(BJ) against ωB97M-V": {"on_each_member's_sign": {"agree": 3, "disagree": 0}, "on_each_pair's_order": {"agree": 3, "disagree": 0}, "mean_difference": -0.06, "mean_absolute_difference_as_percent_of_the_mean_size": 4.5, "mean_absolute_difference_in_changes_between_members_as_percent_of_their_mean_size": 2.9}, "r²SCAN-D4 against ωB97M-V": {"on_each_member's_sign": {"agree": 3, "disagree": 0}, "on_each_pair's_order": {"agree": 3, "disagree": 0}, "mean_difference": -0.0467, "mean_absolute_difference_as_percent_of_the_mean_size": 3.5, "mean_absolute_difference_in_changes_between_members_as_percent_of_their_mean_size": 11.6}, "B2GP-PLYP-D3(BJ) against ωB97M-V": {"on_each_member's_sign": {"agree": 3, "disagree": 0}, "on_each_pair's_order": {"agree": 3, "disagree": 0}, "mean_difference": -0.01, "mean_absolute_difference_as_percent_of_the_mean_size": 1.8, "mean_absolute_difference_in_changes_between_members_as_percent_of_their_mean_size": 8.7}, "CCSD(T) against ωB97M-V": {"on_each_member's_sign": {"agree": 3, "disagree": 0}, "on_each_pair's_order": {"agree": 3, "disagree": 0}, "mean_difference": -0.02, "mean_absolute_difference_as_percent_of_the_mean_size": 2.0, "mean_absolute_difference_in_changes_between_members_as_percent_of_their_mean_size": 7.2}}}]}